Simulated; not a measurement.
{"formula": "Pr5Si3N9", "space_group": "Cmce", "property": "band gap", "method": {"name": "HSE06, without phonons or spin–orbit coupling", "program": "our DFT code", "known_error": "In our tests on six semiconductors with 4f electrons in the core, HSE06's gap was narrower than the measured one, mostly an edge of absorption, by 0.35 eV on average and by up to 0.6."}, "notes": ["Real 4f levels can lie within the gap, and absorb light below it.", "Coordinates of k are in the reciprocal axes of the conventional cell.", "The remaining notes are on the crystal's structure and ground state.", "Pr is calculated as trivalent, with its 4f electrons held in the core, so their moment and levels are left out. Its PAW file is pslibrary's, regenerated with an added f projector that was set by agreement with VASP."], "values": {"band_gap_eV": 2.69, "gap_type": "direct", "valence_top_at": "zone-boundary point k = (0, 1, 0)", "conduction_bottom_at": "zone-boundary point k = (0, 1, 0)", "least_direct_gap_eV": 2.69}, "structure": {"cell": {"a": 10.598, "b": 11.341, "c": 15.949}, "sites": [["Pr", "8d", 0.2059, 0, 0], ["Pr", "8f", 0, 0.0059, 0.388], ["Pr", "8f", 0, 0.0134, 0.8347], ["Pr", "16g", 0.2101, 0.2423, 0.6307], ["Si", "8e", 0.25, 0.0367, 0.25], ["Si", "8f", 0, 0.226, 0.2744], ["Si", "8f", 0, 0.2397, 0.4826], ["N", "8f", 0, 0.1359, 0.0471], ["N", "8f", 0, 0.1598, 0.7048], ["N", "8f", 0, 0.2251, 0.8763], ["N", "16g", 0.125, 0.133, 0.2584], ["N", "16g", 0.1314, 0.1471, 0.4985], ["N", "16g", 0.2376, 0.0347, 0.8456]], "relaxed_in": "r²SCAN", "starting_structure": "a measured one from the Crystallography Open Database"}, "ground_state": {"method": "r²SCAN", "program": "our DFT code", "energy_above_hull_meV_per_atom": 0, "band_gap_eV": 2.07, "magnetic_order_without_4f_moments": "none"}, "run_times": {"this_property": ["Our DFT code, HSE06 single point with band energies (68 atoms, 8 k-points, bands at 4 k-points): 8.7 min on 32 vCPUs (AMD EPYC)."]}}